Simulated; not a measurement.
{"formula": "Na3Ca2BiO6", "space_group": "Fddd", "property": "orbital make-up of the electronic states", "method": {"name": "r²SCAN, with Löwdin's projections of the states", "program": "our DFT code", "known_error": "In our tests on 61 crystals, our DFT code and VASP agreed within 0.05 eV on a centre and 1 point on a share nine times in ten, but another choice of orbitals often changes a share by 10 to 60% of itself, and typically moves a centre by 0.1 eV, or by 0.3 for an early metal's d and 0.7 for a metal's p."}, "notes": ["Our DFT code projects the states on free atoms' orbitals, made orthogonal by Löwdin's method, and our own script averages over energy, so counts and shares are approximate.", "A shell's centre is the mean energy of the middle 80% of its filled states, over all its element's atoms, and its marks are the means around their 10% and 90% points. Its count includes its share of the bonds, so a formally empty shell has one too.", "What a shell has below the lowest energy that is counted, as in the 2s bands of N, O and F, is left out, so its count can be short.", "Energies are from the valence-band top, and states are counted down to −12 eV, or −17 for Bi 6s. A shell may have gaps between its marks, so its centre is a mean and needn't be a level. Weight in a distant band can pull a mark far out, and the centre too.", "The shares of the highest filled and the lowest empty state are means over any states that are degenerate with them. Those within 0.3 eV can differ, since a flatter band nearby can outweigh that state.", "The rest of the states lies in shells that aren't named, such as most elements' outer s, or in no orbital, as between the atoms. Most metals' empty p shells aren't projected on, so their neighbours' counts and shares take in part of that weight.", "The empty d shell of Ca is projected on for the shares, and not for the counts.", "The d shell of Ca is wide enough to take in part of the neighbours' states, so its weight in the filled states can be too high.", "These states are calculated without spin–orbit coupling, which would split Bi 6p.", "The remaining notes are on the crystal's structure and ground state.", "The gap in r²SCAN is typically 20 to 30% too narrow, by our tests."], "structure": {"origin_choice": 2, "cell": {"a": 6.695, "b": 9.595, "c": 19.934}, "sites": [["Na", "8a", 0.125, 0.125, 0.125], ["Na", "16g", 0.125, 0.125, 0.2881], ["Ca", "16g", 0.125, 0.125, 0.4555], ["Bi", "8b", 0.125, 0.125, 0.625], ["O", "16f", 0.125, 0.4027, 0.125], ["O", "32h", 0.0992, 0.3711, 0.7981]], "relaxed_in": "r²SCAN", "starting_structure": "a measured one from the Crystallography Open Database"}, "values": {"filled_shells": {"Bi 6s": {"electrons_per_atom": 1.1, "centre_eV": -7.92, "lower_mark_eV": -9.5, "upper_mark_eV": -7.9}, "Bi 6p": {"electrons_per_atom": 1.2, "centre_eV": -3.08, "lower_mark_eV": -3.2, "upper_mark_eV": -2.9}, "O 2p": {"electrons_per_atom": 5.2, "centre_eV": -1.05, "lower_mark_eV": -3.0, "upper_mark_eV": -0.2}}, "shares_within_0.3_eV_of_the_valence_band_top_percent": {"O 2p": 97, "Ca 3d": 1, "the rest": 2}, "shares_within_0.3_eV_of_the_conduction_band_bottom_percent": {"O 2p": 45, "Bi 6s": 19, "Ca 3d": 4, "the rest": 32}, "shares_of_the_highest_filled_state_percent": {"O 2p": 98, "the rest": 2}, "shares_of_the_lowest_empty_state_percent": {"O 2p": 40, "Bi 6s": 17, "Ca 3d": 4, "the rest": 39}}, "ground_state": {"method": "r²SCAN", "program": "our DFT code", "energy_above_hull_meV_per_atom": 0, "magnetic_order": "none"}, "run_times": {"this_property": ["Our DFT code, r²SCAN single point with density of states, 2 runs (24 atoms, 5×5×5 k-mesh, 11×11×11 k-mesh for the density of states): 41 to 48 s each on 16 vCPUs (AMD EPYC).", "Of these, the runs added for the analysis of the shells (methods run: r²SCAN) used 11 vCPU-minutes.", "Of these, the runs added for the analysis of the band edges (methods run: r²SCAN) used 13 vCPU-minutes.", "A calculation may also rest on runs that weren't added for it."]}}